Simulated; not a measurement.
{"series": "The residual resistivity of TiN (rock salt) with vacancies on sites of Ti", "what_changes": "their number", "about": "These values are gathered from the members' own records, and the series may have further members that aren't given here. A pair of members is compared in the methods that have both. The methods disagree on it if two put it in opposite orders, each by more than any stated margin, and it's otherwise too close to tell if one is within that margin. Signs are counted likewise. A percentage is null where the mean size is within the margin. Agreement between methods doesn't show that they're right.", "quantities": [{"quantity": "the residual resistivity, in µΩ·cm", "methods_and_checks": ["The Kubo–Greenwood formula on plane-wave DFT in VASP, with our own extrapolation from an added scattering rate η to none, in three random supercells of about 200 sites, with their atoms at rest after relaxations by a learned potential and then PBEsol. The cells' scatter leaves a value unsure by several per cent or more, in all the methods alike, so close members' order is unsure. We didn't calculate whether a crystal would hold so much disorder. We compared about 680 of our results with about 3 defects for each 100 sites, in PBEsol, with the dilute limit by another method and program, which they needn't match exactly. In hosts with ample carriers, about 530 defects with no spin gave a median of 0.99 times that limit, with four fifths between 0.78 and 1.22 times, and all between 0.3 and 2.5. Another 70 weak scatterers, whose limit is under 5 µΩ·cm, gave 0.8 to 2.3 times, and 34 that were run with spin 0.2 to 1.9. In semimetals and other hosts with few carriers, 46 gave 0.1 to 3.3 times. That leaves out the cases that we call unresolved and ten whose guests lay in another place, and no larger amount was compared. The functionals share these errors, so their spread is no bound on them. This method narrowly passed its lab check on crystals. r²SCAN (or PBEsol, for three with moments) was off by a factor of 1.32 on average, where our limit for passing is 1.35, against the measured residual resistivities of 21 crystals with 2 to 26% of vacancies or solutes. It gave 0.6 to 1.3 times the measured value, but 3.5 times for one nitride whose perfect crystal is unstable. It put in the right order all ten pairs that differ only in amount, and whose measured values differ by over 20%. None had interstitials or exchanged atoms, and none was of NiAl, TiN, Ru, Mo, Rh or Ir."], "members": [{"member": "2.9 for each 100 of all its sites, which is 6% of its Ti sites", "r²SCAN": 24.3, "PBEsol": 23.7, "LDA": 23.9}, {"member": "5.8 for each 100 of all its sites, which is 12% of its Ti sites", "r²SCAN": 64.4, "PBEsol": 62.1, "LDA": 62.0}, {"member": "12.0 for each 100 of all its sites, which is 24% of its Ti sites", "note": "In r²SCAN, PBEsol and LDA the cells have so few levels near the Fermi level that the extrapolation is doubtful. Above about 300 µΩ·cm, localisation and the functionals' too small gaps matter, so the true value may be far higher.", "r²SCAN": 961.0, "PBEsol": 883.0, "LDA": 874.0}], "agreement": {"margin": 2.0, "all methods": {"on_each_member's_sign": {"agree": 3, "disagree": 0}, "on_each_pair's_order": {"agree": 3, "disagree": 0}}, "PBEsol against r²SCAN": {"on_each_member's_sign": {"agree": 3, "disagree": 0}, "on_each_pair's_order": {"agree": 3, "disagree": 0}, "mean_difference": -27.0, "mean_absolute_difference_as_percent_of_the_mean_size": 7.7, "mean_absolute_difference_in_changes_between_members_as_percent_of_their_mean_size": 8.3}, "LDA against r²SCAN": {"on_each_member's_sign": {"agree": 3, "disagree": 0}, "on_each_pair's_order": {"agree": 3, "disagree": 0}, "mean_difference": -29.9, "mean_absolute_difference_as_percent_of_the_mean_size": 8.6, "mean_absolute_difference_in_changes_between_members_as_percent_of_their_mean_size": 9.2}}}]}